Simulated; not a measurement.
{"formula": "CuMgMn3O8", "space_group": "C2/m", "property": "refractive index and optical absorption", "method": {"name": "r²SCAN+U by independent particles, moved to HSE06's gap, without excitons, local fields, phonons or spin–orbit coupling", "program": "dft", "known_error": "We have no test on magnets, and in our tests on 54 other crystals with direct gaps over 1.2 eV, it missed the refractive index measured below the gap by 3% on average."}, "notes": ["The onsets share the error of HSE06's gap. In our tests on 44 magnetic insulators of 3d metals, HSE06 missed the measured gap, mostly an edge of absorption, by 0.7 eV on average, and was usually too wide.", "Coordinates of k are in the reciprocal axes of the conventional cell.", "The remaining notes are on the crystal's structure and ground state.", "r²SCAN binds monovalent Cu in oxides too weakly against divalent Cu and the metal, by about 0.1 eV for each Cu atom in our test against measurement. So it makes Cu₂O unstable against CuO and Cu, though the real one is stable.", "r²SCAN+U can choose the wrong magnetic order, or give one to a crystal that really has none."], "caution": "Some of these results are doubtful; see the notes after them.", "values": {"refractive_index_at_long_wavelengths": 2.36, "electronic_permittivity": 5.59, "refractive_index_at_589_nm": 2.6, "refractive_index_at_589_nm_by_polarisation": {"perpendicular to the ab plane": 2.4, "along b": 2.62, "along a": 2.75}, "birefringence_at_long_wavelengths": 0.189, "birefringence_at_589_nm": 0.35, "abbe_number": null, "onset_of_direct_absorption_at_1_per_μm_eV": 2.5, "onset_above_band_gap_eV": 0.48, "onset_of_direct_absorption_at_10_per_μm_eV": 2.71, "direct_absorption_at_589_nm_per_μm": 0, "efficiency_of_an_ideal_solar_cell_0.5_μm_thick_by_direct_absorption_percent": 9.6}, "structure": {"cell": {"a": 10.244, "b": 5.717, "c": 5.675, "beta": 122.13}, "sites": [["Cu", "2a", 0, 0, 0], ["Mg", "2b", 0, 0.5, 0], ["Mn", "2c", 0, 0, 0.5], ["Mn", "4e", 0.25, 0.25, 0], ["O", "4i", 0.2315, 0, 0.2021], ["O", "4i", 0.2647, 0, 0.7956], ["O", "8j", 0.0296, 0.2318, 0.7757]], "relaxed_in": "r²SCAN+U (U = 1.7 eV on Mn)", "starting_structure": "a calculated one from the Materials Project"}, "ground_state": {"method": "r²SCAN+U", "program": "dft", "energy_above_hull_meV_per_atom": 93, "magnetic_order": "ferrimagnetic"}, "notes_on_the_results": {"notes": ["Every transition is moved up by 1.21 eV, which makes the least direct gap 2.35 eV, as in HSE06. The band gap in HSE06 is 2.02 eV, and without phonons nothing is absorbed between the two.", "The transition across r²SCAN+U's least direct gap, at the zone-boundary point k = (1, 0, −0.5), is forbidden or nearly so: its Kane energy 2|p|²/m is under 0.01 eV. The first transition at that point whose mean Kane energy is 1 eV or more lies 2.45 eV higher.", "Some polarisation reaches 1 per μm at 2.47 eV, and at 2.65 eV all of them do, a spread of 0.17 eV. The first polarisation lies at 45° from a and the last at 7° from c, 71° apart. In between, the strongest absorption falls back to 1.8 per μm, at 2.56 eV.", "Up to 9 eV, the mean ε₂, smoothed by 0.1 eV, has peaks of 7.1 at 5.1 eV and 4.8 at 7.5 eV.", "The mean index rises by 0.3553 from 656 to 486 nm, for an Abbe number of 4.5, which doesn't count, since the crystal absorbs at or near those wavelengths.", "Sunlight (AM1.5G) offers 14.1 mA/cm² above the band gap of 2.02 eV, of which a film 500 nm thick on a mirror, with no reflection at its front, absorbs 6.1 by direct transitions. With only the radiative loss of a perfect absorber with that gap, a film's efficiency would be 9.6%. With so indirect a gap a real film also absorbs with a phonon's help, as silicon does, and could be far more efficient. That is as uncertain as the absorption near the edge.", "The shift exceeds the gap that it corrects, so the strength of the absorption near the edge is uncertain. Where that absorption is strong, the index is uncertain too, even at long wavelengths. In a magnet one shift for all transitions is crude, and those within an ion's own shell, which colour many such crystals, are missing.", "The remaining notes are on the crystal's structure and ground state.", "Another structure of this formula, one from the Materials Project in space group Cm, lies 25 meV per atom below the crystal.", "The crystal has moments on Cu, which has no U, and in our tests on such compounds the gap in r²SCAN+U was typically a third of HSE06's."]}, "run_times": {"this_property": ["HSE06 single point with band energies (13 atoms, 48 k-points, bands at 3 k-points, spin-polarised): 49 s on 16 vCPUs (Intel Xeon).", "r²SCAN+U single point with independent-particle optics (13 atoms, 300 k-points, 150-point k-mesh for the optics, 114 bands, k·p interpolation between the k-points, spin-polarised): 92 s on 16 vCPUs (Intel Xeon).", "r²SCAN+U single point with independent-particle optics (13 atoms, 300 k-points, 1 k-point for the optics, 32 empty bands, spin-polarised): 34 s on 16 vCPUs (Intel Xeon).", "Together these used 47 vCPU-minutes."]}}